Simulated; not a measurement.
{"formula": "YN", "space_group": "P6_3/mmc", "property": "Seebeck coefficient against doping and temperature", "of": {"carriers": "electrons"}, "method": {"name": "Boltzmann equation at a constant relaxation time, on r²SCAN's bands with spin–orbit coupling", "program": "The DFT code and BoltzTraP2 26.3.1", "known_error": "In our only tests with gaps over 1 eV in r²SCAN, on three oxides and TiCoSb, whose gaps reach 2.2 eV, it fell short of all 14 measured coefficients, typically by a third."}, "notes": ["BoltzTraP2 interpolated the bands from 134 k-points that symmetry leaves distinct, and misses further points near the edges by about 1 meV.", "Each mass is that of one parabolic band with as many electrons and the same conductivity or Seebeck coefficient.", "The values without an axis are for grains of all orientations side by side.", "While one sign of carrier conducts, the coefficient depends on how the relaxation time changes with energy, and not on its length. The second set of values has scattering in proportion to the density of states, which in doped crystals missed measurements by more, nearly always falling short, and sometimes had the wrong sign.", "The highest power factor is sought among the dopings of 10¹⁷ to 10²¹ per cm³ that give the coefficient the carriers' own sign, and leave the Fermi level within 0.5 eV of the gap.", "Doping only moves the Fermi level in the static crystal's bands, which is crude at 10²¹ per cm³. Phonon drag and polarons are left out, and whether the crystal can be so doped or so heated isn't calculated.", "The remaining notes are on the crystal's structure and ground state.", "The gap in r²SCAN is typically 20 to 30% too narrow, by our tests."], "caution": "Some of these results are doubtful; see the notes after them.", "structure": {"cell": {"a": 4.019, "c": 4.904}, "sites": [["Y", "2c", "1/3", "2/3", 0.25], ["N", "2d", "1/3", "2/3", 0.75]], "relaxed_in": "r²SCAN", "starting_structure": "a calculated one from the Materials Project"}, "values": {"net_doping_per_cm3": [1e+18, 1e+19, 1e+20, 1e+21], "seebeck_coefficient_microvolt_per_K": {"300 K": [-440, -247, -89, -22], "600 K": [-532, -335, -154, -44], "900 K": [-581, -389, -201, -66]}, "seebeck_coefficient_with_scattering_by_density_of_states_microvolt_per_K": {"300 K": [-389, -200, -58, -10], "600 K": [-481, -285, -112, -21], "900 K": [-529, -337, -153, -32]}, "seebeck_coefficient_by_axis_microvolt_per_K": {"a": {"300 K": [-442, -249, -90, -22], "600 K": [-535, -338, -157, -45], "900 K": [-587, -393, -204, -68]}, "c": {"300 K": [-439, -246, -87, -22], "600 K": [-529, -333, -152, -43], "900 K": [-577, -386, -198, -63]}}, "conductivity_over_relaxation_time_1e18_per_ohm_m_s": {"300 K": [0.073, 0.73, 7.0, 57], "600 K": [0.07, 0.7, 6.8, 57], "900 K": [0.068, 0.67, 6.5, 56]}, "conductivity_over_relaxation_time_by_axis_1e18_per_ohm_m_s": {"a": {"300 K": [0.047, 0.47, 4.6, 40], "600 K": [0.046, 0.46, 4.5, 40], "900 K": [0.045, 0.45, 4.4, 40]}, "c": {"300 K": [0.12, 1.2, 12, 91], "600 K": [0.12, 1.2, 11, 91], "900 K": [0.11, 1.1, 11, 89]}}, "undoped_seebeck_coefficient_microvolt_per_K": {"600 K": -53, "900 K": -51}, "undoped_seebeck_coefficient_with_scattering_by_density_of_states_microvolt_per_K": {"600 K": 34, "900 K": -39}, "undoped_seebeck_coefficient_by_axis_microvolt_per_K": {"a": {"600 K": -358, "900 K": -269}, "c": {"600 K": 110, "900 K": 70}}, "undoped_conductivity_over_relaxation_time_1e18_per_ohm_m_s": {"600 K": 0.00011, "900 K": 0.0072}, "undoped_conductivity_over_relaxation_time_by_axis_1e18_per_ohm_m_s": {"a": {"600 K": 5.6e-05, "900 K": 0.0039}, "c": {"600 K": 0.00021, "900 K": 0.014}}, "undoped_carriers_of_each_sign_per_cm3": {"600 K": 800000000000000.0, "900 K": 5.7e+16}, "fermi_level_above_the_conduction_band_bottom_eV": {"300 K": [-0.07, 0.0, 0.11, 0.48], "600 K": [-0.19, -0.07, 0.09, 0.48], "900 K": [-0.34, -0.15, 0.05, 0.47]}, "conductivity_mass_in_electron_masses": {"300 K": [0.39, 0.39, 0.41, 0.49], "600 K": [0.4, 0.4, 0.42, 0.5], "900 K": [0.42, 0.42, 0.43, 0.5]}, "seebeck_mass_in_electron_masses": {"300 K": [0.66, 0.66, 0.67, 0.72], "600 K": [0.67, 0.67, 0.68, 0.74], "900 K": [0.68, 0.69, 0.69, 0.75]}, "highest_power_factor_over_relaxation_time_1e10_W_per_m_K2_s": {"300 K": 5.9, "600 K": 16, "900 K": 29}, "doping_at_that_power_factor_per_cm3": {"300 K": 4e+19, "600 K": 1e+20, "900 K": 3e+20}, "seebeck_coefficient_at_that_power_factor_microvolt_per_K": {"300 K": -136, "600 K": -134, "900 K": -133}, "gap_of_these_bands_eV": 1.11}, "ground_state": {"method": "r²SCAN", "program": "dft", "energy_above_hull_meV_per_atom": 105, "magnetic_order": "none"}, "notes_on_the_results": {"notes": ["The bands have a gap of 1.11 eV, against a gap of 1.11 eV without spin–orbit coupling.", "Within 0.3 eV of their bottom, the conduction bands have minima at K (2 valleys). Valleys with a barrier of under 15 meV between them count as one.", "The undoped values hang on the gap, and the coefficient above all on the assumption that electrons and holes have the same relaxation time. At 600 K the two sets disagree even in its sign, so the bands alone don't settle it. At 600 and 900 K they hold only for a perfect crystal, since a real one's defects can outnumber so few carriers. At 600 K the coefficient can be tens of μV/K off, since the sums count no state over 18 kT from the Fermi level. At 300 K the gap is too wide for the sums to give them.", "The remaining notes are on the crystal's structure and ground state.", "The crystal lies 105 meV per atom above another structure of this formula, a measured one (COD 1538753) in space group Fm-3m."]}, "run_times": {"this_property": ["r²SCAN+SOC single point with band energies, 3 runs (4 atoms, 180 k-points): from 7 s (bands at 40 k-points) to 9 s (bands at 60 k-points) on 4 vCPUs (Intel Xeon), summing to 24 s.", "BoltzTraP2, band interpolation and Boltzmann transport (4 atoms, 5 bands, 134 irreducible k-points): 6 s on 4 vCPUs (AMD EPYC).", "BoltzTraP2, band interpolation and search for valleys (4 atoms, 5 bands, 134 irreducible k-points): 3 s on 4 vCPUs (AMD EPYC).", "Together these used 2.2 vCPU-minutes."]}}